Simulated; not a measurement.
{"formula": "Ac2N2Te", "space_group": "C2/c", "property": "orbital make-up of the electronic states", "method": {"name": "r²SCAN, with Löwdin's projections of the states", "program": "our DFT code", "known_error": "In our tests on 61 crystals, our DFT code and VASP agreed within 0.05 eV on a centre and 1 point on a share nine times in ten, but another choice of orbitals often changes a share by 10 to 60% of itself, and typically moves a centre by 0.1 eV, or by 0.3 for an early metal's d and 0.7 for a metal's p."}, "notes": ["Our DFT code projects the states on free atoms' orbitals, made orthogonal by Löwdin's method, and our own script averages over energy, so counts and shares are approximate.", "A shell's centre is the mean energy of the middle 80% of its filled states, over all its element's atoms, and its marks are the means around their 10% and 90% points. Its count includes its share of the bonds, so a formally empty shell has one too.", "What a shell has below the lowest energy that is counted, as in the 2s bands of N, O and F, is left out, so its count can be short.", "Energies are from the valence-band top, and states are counted down to −12 eV, or −17 for Te 5s. A shell may have gaps between its marks, so its centre is a mean and needn't be a level. Weight in a distant band can pull a mark far out, and the centre too.", "The shares of the highest filled and the lowest empty state are means over any states that are degenerate with them. Those within 0.3 eV can differ, since a flatter band nearby can outweigh that state.", "The rest of the states lies in shells that aren't named, such as most elements' outer s, or in no orbital, as between the atoms. Most metals' empty p shells aren't projected on, so their neighbours' counts and shares take in part of that weight.", "The d shell of Ac is wide enough to take in part of the neighbours' states, so its weight in the filled states can be too high.", "The f shell of Ac is empty in the free atom, so its count is mixed in from other states, and its weight in the filled states depends much on the projection.", "r²SCAN puts the empty f levels of Ac too low, so their share of the lowest empty states can be too high.", "These states are calculated without spin–orbit coupling, which would split Te 5p."], "caution": "The crystal's structure or ground state is in some doubt; see the notes after the results.", "structure": {"cell": {"a": 15.382, "b": 4.5, "c": 7.091, "beta": 100.01}, "sites": [["Ac", "8f", 0.1537, 0.2186, 0.1521], ["N", "8f", 0.2256, 0.369, 0.5294], ["Te", "4e", 0, 0.7216, 0.25]], "relaxed_in": "r²SCAN", "starting_structure": "a calculated one from the Open Quantum Materials Database"}, "values": {"filled_shells": {"Ac 6d": {"electrons_per_atom": 1.7, "centre_eV": -3.45, "lower_mark_eV": -9.2, "upper_mark_eV": -1.2}, "Ac 5f": {"electrons_per_atom": 0.5, "centre_eV": -3.02, "lower_mark_eV": -9.3, "upper_mark_eV": -0.5}, "N 2p": {"electrons_per_atom": 3.5, "centre_eV": -4.1, "lower_mark_eV": -5.9, "upper_mark_eV": -0.8}, "Te 5s": {"electrons_per_atom": 1.6, "centre_eV": -11.05, "lower_mark_eV": -11.9, "upper_mark_eV": -10.4}, "Te 5p": {"electrons_per_atom": 4.4, "centre_eV": -2.65, "lower_mark_eV": -3.6, "upper_mark_eV": -1.5}}, "shares_within_0.3_eV_of_the_valence_band_top_percent": {"N 2p": 74, "Ac 5f": 16, "Ac 6d": 5, "Te 5p": 2, "the rest": 3}, "shares_within_0.3_eV_of_the_conduction_band_bottom_percent": {"Ac 6d": 60, "Ac 5f": 21, "N 2p": 9, "Te 5p": 1, "the rest": 9}, "shares_of_the_highest_filled_state_percent": {"N 2p": 78, "Ac 5f": 16, "Te 5p": 2, "Ac 6d": 1, "the rest": 2}, "shares_of_the_lowest_empty_state_percent": {"Ac 6d": 66, "Ac 5f": 20, "N 2p": 7, "the rest": 7}}, "ground_state": {"method": "r²SCAN", "program": "our DFT code", "energy_above_hull_meV_per_atom": 42, "magnetic_order": "none"}, "notes_on_the_results": {"notes": ["The remaining notes are on the crystal's structure and ground state.", "Without spin–orbit coupling, a narrow gap in r²SCAN of a compound of Sb, Te, Hg or Tl can be too wide as well as too narrow."]}, "run_times": {"this_property": ["Our DFT code, r²SCAN single point with density of states (10 atoms, 245 k-points, 1,352-point k-mesh for the density of states): 94 s on 16 vCPUs (Intel Xeon)."]}}